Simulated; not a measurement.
{"formula": "PbS2", "space_group": "Pnnm", "property": "point defect", "of": {"defect": "S vacancy"}, "method": {"name": "r²SCAN+rVV10 supercell at one k-point, searched from several starting structures in PBEsol, corrected for its size, and set against HSE06's band edges", "program": "VASP 6.6.1, with our DFT code for the band edges and the permittivity, and pydefect 0.10.1 for the correction", "known_error": "Seven anion vacancies' levels were 0.6 eV from measured ones on average; formation energies were 0.5 eV off for Schottky and Frenkel pairs, nearly all in halides, and a like calculation of neutral oxygen vacancies was 0.8 eV off."}, "notes": ["The remaining notes are on the crystal's structure and ground state.", "With spin–orbit coupling a gap in r²SCAN+rVV10 is usually too narrow, so it needn't be nearer the real one than the gap without."], "caution": "Some of these results are doubtful; see the notes after them.", "values": {"stable_charges": null, "transition_levels": null, "formation_energy_with_fermi_level_at_valence_band_top_eV": null, "formation_energy_with_fermi_level_in_mid_gap_eV": null}, "structure": {"cell": {"a": 5.369, "b": 7.07, "c": 4.348}, "sites": [["Pb", "2a", 0, 0, 0], ["S", "4g", 0.1446, 0.4023, 0]], "relaxed_in": "r²SCAN+rVV10", "starting_structure": "a calculated one from the Open Quantum Materials Database"}, "ground_state": {"method": "r²SCAN+rVV10", "program": "our DFT code", "energy_above_hull_meV_per_atom": 109, "magnetic_order": "none"}, "notes_on_the_results": {"notes": ["By its imaginary polar vibration the perfect crystal would distort at 0 K, and these numbers are for the undistorted form.", "Charges from +4 to 0 were calculated, in a supercell of 48 atoms whose images lie 11.2 Å apart. There, at one mean-value k-point, away from Γ, VASP relaxed seven defect structures with PBEsol, and then, with r²SCAN+rVV10, the best at each charge that the defect held. A relaxation stops, often at its first step in the second functional, once it is predicted to gain under 4 meV more in the first or 8 meV in the second, and that gain is counted. One that runs out of steps may have up to 50 meV left. The size correction (after Kumagai and Oba) uses a static permittivity taken as 25 to 49 by axis. In our DFT code's perturbation theory with r²SCAN a polar vibration is imaginary, at 67i cm⁻¹, so the crystal has no static permittivity of its own, and that vibration is taken as real and very soft.", "The band edges are HSE06's, by our DFT code, 1.0 eV apart. Aligned by the mean electrostatic potential, HSE06's valence-band top lies 0.15 eV below r²SCAN+rVV10's, and its conduction-band bottom 0.26 eV above r²SCAN+rVV10's, whose gap is 0.63 eV with the supercell's settings. These values leave out spin–orbit coupling, which narrows the ground state's gap by 0.11 eV. Unless it is said below, a deep level stays put while those edges move, so its depth changes by that edge's shift.", "The defect's levels aren't settled, since at a charge of +1 and 0 the whole cell rearranged. Started from the same rearrangement, the perfect supercell falls by 0.44 eV in PBEsol, so at the search's rough settings the crystal itself isn't stable.", "The study goes on without counting those runs of the defect, so none of the numbers below is settled. That leaves no calculated state at a charge of +1 and 0, though one there may be stable. It may lie far lower, so any formation energy below may be far too high, and any charge beyond those that were calculated is a guess. Started from the distortion around one of the defect's states, the perfect supercell falls by 0.44 eV in PBEsol, and each state's energy may hold a gain of that kind. As the Fermi level rises through the gap, the defect's charge goes from +2 to +1, then 0. (+2/+1) isn't settled: at a charge of +1, a state that holds its electron may be missing. (+1/0) isn't settled: at a charge of +1, a state that holds its electron may be missing. It isn't known whether the defect can turn negative. At a charge of +2 the hole has a wide orbital made of the band's own states, so that hole's energy is counted from the valence-band top, and moves with it from r²SCAN to HSE06.", "At a charge of +2, its nearest S (at first 2.08 Å away) moves about 0.25 Å inwards.", "Formation energy, not settled: 1.20 eV with the Fermi level in mid-gap (0.16 eV at the valence-band top and 2.20 eV or less at the conduction-band bottom), under the conditions of growth that favour the defect most, with a chemical potential, counted from the element at 0 K, of 0.00 eV for S, in equilibrium with elemental S. These energies put the crystal 109 meV per atom above its competing phases of other formulas, so it is taken as level with them, which narrows the chemical potentials' range or fixes them.", "At a charge of 0 at least one starting structure didn't settle, or rearranged the whole cell, and is left out. Not every starting structure settled in the search for a distortion that traps an electron at a charge of +2, so a lower state at a charge of +1 may have been missed.", "These further numbers aren't settled. States at a charge of +1 and 0 aren't counted, since the whole cell rearranged. If they are counted, then by r²SCAN+rVV10's own states, at +2, +1 and 0, (+1/0) lies 0.37 eV inside the valence band, (+2/+1) lies 0.31 eV inside the valence band, the charge is 0 throughout the gap and the uncounted state at a charge of +1 misses being stable by 0.37 eV. A carrier in a wide orbital is counted from its band edge there, and moves with it from r²SCAN to HSE06. The energy of so spread a hole depends on the cell. At its one k-point, the perfect crystal's highest filled level lies 0.20 eV below the valence-band top. A rearranged cell's energy may include the 0.44 eV that the perfect supercell gains too. The formation energy in mid-gap is then −0.52 eV, under the conditions of growth that favour the defect most.", "The remaining notes are on the crystal's structure and ground state.", "Another structure of this formula, one from the Materials Project in space group I4/mcm, lies 82 meV per atom below the crystal.", "Spin–orbit coupling narrows the gap in r²SCAN+rVV10 little, if at all. In our tests on such compounds of Pb, Bi or Po, that gap was typically 20 to 30% narrower than HSE06's, which may itself be too wide."]}, "run_times": {"this_property": ["Our DFT code, r²SCAN single point, 2 runs (6 atoms): 5 s (72 k-points) and 9 s (240 k-points) on 4 vCPUs (AMD EPYC).", "Our DFT code, r²SCAN single point with band energies, 3 runs (6 atoms, 120 k-points): from 6 s (bands at 7 k-points) to 12 s (bands at 149 k-points) on 4 vCPUs (AMD EPYC), summing to 26 s.", "Our DFT code, HSE06 single point with band energies (6 atoms, 108 k-points, bands at 7 k-points): 72 s on 16 vCPUs (AMD EPYC).", "Our DFT code, r²SCAN single point with band energies (6 atoms, 120 k-points, bands at 4 k-points): 6 s on 4 vCPUs (Intel Xeon).", "Our DFT code, r²SCAN DFPT Γ-point phonons, permittivity and Born charges with their ground state (6 atoms, 120 k-points, 560-point k-mesh for the density and further k-points of its own for the field's response): 52 s on 16 vCPUs (AMD EPYC).", "pydefect, finite-size charge corrections, 8 runs: 2 to 3 s each on 4 vCPUs, summing to 18 s.", "Its runs, timed or not, include those on the perfect crystal, and any on an element, but not those behind its hull of competing phases."]}}